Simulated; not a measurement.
{"formula": "La2Au4ZnGa3", "space_group": "P-4m2", "property": "Bader charges", "method": {"name": "r²SCAN, with Bader's analysis of the density", "program": "our DFT code", "known_error": "In our tests on over 100 crystals, our DFT code's and VASP's mean charges of an element differed by 0.01 e in the median, and by about 0.3 e at most, in perchlorates, where our DFT code's match a calculation with all the electrons."}, "notes": ["Sites are numbered by element in the order of the structure's list, and are given only where an element's atoms differ by 0.05 e or more.", "A Bader charge is not an oxidation state: in a salt it's usually smaller, and in an alloy it also counts how the atoms share the space.", "Our own script averages the atoms' charges, and gives any maximum of the density on a bond between two like atoms of a non-metal or metalloid to those atoms.", "Electrons between the atoms, as in an electride, count as an atom's unless the density has a maximum there.", "The values leave out spin–orbit coupling."], "values": {"mean_charges_e": {"La": 1.66, "Au": -1.12, "Zn": 0.25, "Ga": 0.3}, "charges_of_unlike_sites_e": {"Au1": -0.92, "Au2": -0.93, "Au3": -1.32, "Ga1": 0.27, "Ga2": 0.32}, "mean_basin_volumes_Å3": {"La": 22.5, "Au": 25.2, "Zn": 14.8, "Ga": 15.7}}, "structure": {"cell": {"a": 4.467, "c": 10.413}, "sites": [["La", "2g", 0, 0.5, 0.2523], ["Au", "1a", 0, 0, 0], ["Au", "1b", 0.5, 0.5, 0], ["Au", "2g", 0, 0.5, 0.6279], ["Zn", "1c", 0.5, 0.5, 0.5], ["Ga", "1d", 0, 0, 0.5], ["Ga", "2g", 0, 0.5, 0.8694]], "relaxed_in": "r²SCAN", "starting_structure": "a calculated one from the Alexandria database"}, "ground_state": {"method": "r²SCAN", "program": "our DFT code", "energy_above_hull_meV_per_atom": 0, "magnetic_order": "none"}, "run_times": {"this_property": ["Our DFT code, r²SCAN single point with Bader charges (10 atoms, 432 k-points): 46 s on 4 vCPUs (AMD EPYC)."]}}